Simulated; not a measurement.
{"formula": "K2MnSe2S", "space_group": "P-1", "property": "Bader charges", "method": {"name": "r²SCAN+rVV10, with Bader's analysis of the density", "program": "our DFT code", "known_error": "In our tests on over 100 crystals, our DFT code's and VASP's mean charges of an element differed by 0.01 e in the median, and by about 0.3 e at most, in perchlorates, where our DFT code's match a calculation with all the electrons."}, "notes": ["Sites are numbered by element in the order of the structure's list, and are given only where an element's atoms differ by 0.05 e or more.", "A Bader charge is not an oxidation state: in a salt it's usually smaller, and in an alloy it also counts how the atoms share the space.", "Our own script averages the atoms' charges, and gives any maximum of the density on a bond between two like atoms of a non-metal or metalloid to those atoms.", "The remaining notes are on the crystal's structure and ground state.", "Without a U, the gap in r²SCAN+rVV10 of a compound with moments on an open d shell can be several times too narrow.", "r²SCAN+rVV10 can choose the wrong magnetic order, or give one to a crystal that really has none."], "values": {"mean_charges_e": {"K": 0.82, "Mn": 1.08, "Se": -0.9, "S": -0.92}, "charges_of_unlike_sites_e": {"Se1": -0.93, "Se2": -0.87}, "mean_basin_volumes_Å3": {"K": 21.7, "Mn": 11.9, "Se": 41.4, "S": 32.4}}, "structure": {"cell": {"a": 6.662, "b": 6.96, "c": 8.67, "alpha": 71.2, "beta": 70.95, "gamma": 67.11}, "sites": [["K", "2i", 0.0905, 0.1821, 0.1427], ["K", "2i", 0.3497, 0.5418, 0.3221], ["Mn", "2i", 0.3807, 0.0444, 0.6669], ["Se", "2i", 0.1583, 0.3633, 0.7343], ["Se", "2i", 0.3833, 0.8136, 0.9204], ["S", "2i", 0.2876, 0.9432, 0.488]], "relaxed_in": "r²SCAN+rVV10", "starting_structure": "a calculated one from the Open Quantum Materials Database"}, "ground_state": {"method": "r²SCAN+rVV10", "program": "our DFT code", "energy_above_hull_meV_per_atom": 115, "magnetic_order": "antiferromagnetic"}, "run_times": {"this_property": ["Our DFT code, r²SCAN+rVV10 single point with Bader charges (24 atoms, 60 k-points, spin-polarised): 3.2 min on 16 vCPUs (Intel Xeon)."]}}